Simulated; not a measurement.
{"formula": "CuAs2O4", "space_group": "P4_2/mbc", "property": "the elastic constants, and the bulk, shear and Young's moduli, in a hybrid", "method": {"name": "small strains in a hybrid, starting from the crystal as relaxed in B3LYP", "program": "dft", "run_in": "B3LYP", "as_run": ["The DFT code strained the relaxed crystal in B3LYP. Its stresses aren't corrected for its coarse k-mesh, since we make no such correction for a magnetic insulator."], "by_quantity": ["bulk modulus: B3LYP, Hill's mean"], "in_general": "The crystal is strained slightly along each independent direction, in the hybrid that relaxed it and its own magnetic order. Each cell's atoms are relaxed on a coarse k-mesh, and r²SCAN's change of stress on a fine one corrects for that, except in a magnetic or correlated insulator, or where a strain nearly closes r²SCAN's gap. The moduli are Hill's means at 0 K. The DFT code relaxes the crystal and each strained cell's atoms, and gives the stresses. Our own scripts combine them and fit the constants."}, "notes": ["The DFT code strained the relaxed crystal in B3LYP. Its stresses aren't corrected for its coarse k-mesh, since we make no such correction for a magnetic insulator."], "caution": "Some of these results are doubtful; see the notes after them.", "values": {"bulk_modulus_in_GPa": 16, "shear_modulus_in_GPa": 12, "Young's_modulus_in_GPa": 29}, "structure": {"cell": {"a": 9.199, "c": 5.631}, "sites": [["Cu", "4d", 0, 0.5, 0.25], ["As", "8h", 0.1534, 0.2157, 0], ["O", "8g", 0.2201, 0.7201, 0.25], ["O", "8h", 0.1074, 0.4032, 0]], "relaxed_in": "B3LYP", "starting_structure": "a measured one from the Crystallography Open Database"}, "notes_on_the_results": {"notes": ["Elastic constants in GPa (atoms relaxed under strains of about 1%, x along a and y in the plane of a and b): C₁₁ = 11.0, C₁₂ = 5.5, C₁₃ = 5.9, C₃₃ = 152, C₄₄ = 11.7, C₆₆ = 8.9.", "A polycrystal, by Hill's mean: bulk modulus 15.7 GPa, shear modulus 12.0 GPa, Young's modulus 28.7 GPa, Poisson's ratio 0.20. The crystal is so anisotropic that the mean is only a rough guide, since Reuss's and Voigt's bounds put the bulk modulus between 8.2 and 23.2 GPa and the shear modulus between 7.1 and 16.9 GPa."]}, "run_times": {"this_calculation": ["B3LYP relaxation in a fixed cell for the elastic constants, 5 runs (28 atoms, 12 k-points, spin-polarised): from 94 s (3 steps) to 5.6 min (5 steps) on 16 vCPUs, summing to 14 min."]}}